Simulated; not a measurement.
{"formula": "PdSiSeS2", "space_group": "C2/m", "property": "lattice thermal conductivity", "of": {"temperature_K": 600}, "method": {"name": "the phonons' Boltzmann equation with three-phonon, four-phonon and isotope scattering, and wave-like tunnelling between branches, on forces from r²SCAN+rVV10", "program": "The DFT code, phono3py 4.13 and FourPhonon 1.3, with our own scripts for the force constants", "known_error": "In our test of r²SCAN+rVV10 near 300 K on 14 crystals of layers or chains, and none of molecules, it was typically a factor of 1.4 from the measured value, and mostly too high."}, "notes": ["Se and S are ordered here on sites with like surroundings, over which a real sample may mix them at random. The conductivity is the ordered model's. Scattering by disorder is left out, so the disordered alloy's may be several times lower, above all where it mixes unlike masses.", "The conductivity is a mean over directions, for the perfect lattice as it is at 0 K, whether or not that survives to this temperature.", "The force constants were fitted to the forces in 142 randomly displaced supercells, with Born charges found by perturbation theory with r²SCAN.", "Across weak bonds the value is the least sure: in three layered crystals, other random supercells moved it by 11 to 24%, and the ratio of the best direction to the worst by up to 37%.", "The strongest bonds set the cubic forces' share, which says little of a loosely held atom.", "The carriers' medians are weighted by the heat that each mode carries, and that of the free path needn't be the product of the other two. These medians follow whichever modes still carry the heat, so more scattering can raise them.", "The carriers' speed along a direction is only its part that way, and the figures that name no direction are of the mean.", "Branches are counted from the lowest at each wavevector.", "The phonons' mesh has 1,190 wavevectors, and a listed mode's share of the heat is that of all its equivalent wavevectors together. The modes nearest Γ also stand for the longer waves that the mesh misses, so their shares, and those of the lowest frequencies, depend on the mesh. The four-phonon rates are sampled at random, so the lifetime and share of a mode that is scattered mostly that way can be far off.", "Tunnelling between branches is in the conductivity, and is left out of the shares of the heat and of the medians.", "The grains' walls are taken to scatter every phonon. The values by axis within one grain include tunnelling.", "An element's sites are numbered in the order in which the structure lists them.", "Wavevectors q are in the reciprocal axes of the conventional cell.", "The remaining notes are on the crystal's structure and ground state.", "The gap in r²SCAN+rVV10 is typically 20 to 30% too narrow, by our tests."], "values": {"conductivity_W_per_m_K": 5.9, "conductivity_by_axis_W_per_m_K": {"a": 0.73, "b": 16, "c": 0.77}, "isotopically_pure_conductivity_W_per_m_K": 6.0, "conductivity_in_100_nm_grains_W_per_m_K": 4.4, "conductivity_by_axis_within_one_100_nm_grain_W_per_m_K": {"a": 0.56, "b": 12, "c": 0.57}, "frequency_below_which_heat_is_carried_in_100_nm_grains_cm-1": {"50%": 71, "90%": 182}, "percent_of_heat_by_the_lowest_three_branches_in_100_nm_grains": 45, "lattice_thermal_diffusivity_mm2_per_s": 3.2, "isochoric_heat_capacity_MJ_per_m3_K": 1.83, "heat_carriers": {"median_free_path_nm": 23, "median_speed_km_per_s": 2.5, "median_lifetime_ps": 8.3, "percent_of_heat_capacity_that_carries_half_the_heat": 3.8}, "heat_carriers_along_the_best_direction": {"median_speed_km_per_s": 2.7, "median_lifetime_ps": 7.7, "percent_of_heat_capacity_that_carries_half_the_heat": 3.4}, "heat_carriers_along_the_worst_direction": {"median_speed_km_per_s": 1.2, "median_lifetime_ps": 12, "percent_of_heat_capacity_that_carries_half_the_heat": 0.35}, "frequency_below_which_heat_is_carried_cm-1": {"50%": 65, "90%": 180}, "percent_of_heat_by_frequency_cm-1": {"0 to 25": 9, "25 to 50": 25, "50 to 75": 26, "75 to 100": 11, "100 to 125": 6, "125 to 150": 6, "150 to 175": 6, "175 to 200": 5, "200 to 225": 3, "over 225": 3}, "percent_of_heat_by_branch": {"1": 13, "2": 23, "3": 15, "4": 8, "5": 8, "6": 5, "7 to 30": 28}, "modes_that_carry_the_most_heat": [{"branch": 3, "at": "q = (1/5, 1/17, 0)", "equivalent_wavevectors": 4, "frequency_cm-1": 32, "speed_km_per_s": 4.8, "lifetime_ps": 26, "percent_of_heat": 1.4}, {"branch": 3, "at": "q = (0, 1/17, 0)", "equivalent_wavevectors": 2, "frequency_cm-1": 31, "speed_km_per_s": 5.0, "lifetime_ps": 32, "percent_of_heat": 1.1}, {"branch": 3, "at": "q = (1/5, 1/17, −1/7)", "equivalent_wavevectors": 4, "frequency_cm-1": 33, "speed_km_per_s": 4.6, "lifetime_ps": 22, "percent_of_heat": 1.1}, {"branch": 3, "at": "q = (0, 1/17, 1/7)", "equivalent_wavevectors": 4, "frequency_cm-1": 34, "speed_km_per_s": 4.5, "lifetime_ps": 20, "percent_of_heat": 0.9}, {"branch": 3, "at": "q = (2/5, 1/17, −1/7)", "equivalent_wavevectors": 4, "frequency_cm-1": 34, "speed_km_per_s": 4.1, "lifetime_ps": 20, "percent_of_heat": 0.6}, {"branch": 2, "at": "q = (0, 1/17, 0)", "equivalent_wavevectors": 2, "frequency_cm-1": 14, "speed_km_per_s": 2.9, "lifetime_ps": 47, "percent_of_heat": 0.6}, {"branch": 3, "at": "q = (1/5, 1/17, 1/7)", "equivalent_wavevectors": 4, "frequency_cm-1": 35, "speed_km_per_s": 4.1, "lifetime_ps": 17, "percent_of_heat": 0.5}, {"branch": 2, "at": "q = (1/5, 2/17, 0)", "equivalent_wavevectors": 4, "frequency_cm-1": 33, "speed_km_per_s": 3.4, "lifetime_ps": 26, "percent_of_heat": 0.5}], "heat_capacity_weighted_anharmonic_linewidth_percent_of_frequency": 1.8, "cubic_forces_at_classical_thermal_displacements_percent_of_harmonic": 24, "four_phonon_percent_of_heat_carrying_phonons_scattering": 18, "tunnelling_percent_of_conductivity": 2}, "structure": {"cell": {"a": 14.176, "b": 3.437, "c": 9.338, "beta": 107.19}, "sites": [["Pd", "4i", 0.1136, 0, 0.484], ["Si", "4i", 0.4137, 0, 0.1939], ["Se", "4i", 0.4177, 0, 0.7092], ["S", "4i", 0.1267, 0, 0.953], ["S", "4i", 0.3258, 0, 0.3427]], "relaxed_in": "r²SCAN+rVV10", "starting_structure": "a calculated one from the Open Quantum Materials Database"}, "ground_state": {"method": "r²SCAN+rVV10", "program": "dft", "energy_above_hull_meV_per_atom": 36, "magnetic_order": "none"}, "notes_on_the_results": {"notes": ["The conductivity would be 35% higher without four-phonon scattering, and 21% lower in the relaxation-time approximation.", "Our own correction for the longest sound waves, which phono3py's mesh samples poorly, gives 4% of the conductivity.", "By the fitted force constants, the lowest optical mode at Γ is 43 cm⁻¹, with 42% of its kinetic energy on Se, 37% on Pd and 19% on S (16% on S2); and the lowest mode of the waves that double the cell, at q = (0, 0, 1/2), is 13 cm⁻¹, moving the atoms mostly along a, with 40% of its kinetic energy on S (27% on S1 and 13% on S2), 37% on Se and 17% on Si. Under 40 cm⁻¹ the fit can be off by tens of cm⁻¹, and can hide a weak instability. A mode can be low because its atoms are heavy, so these shares needn't show which atom is held most loosely.", "A separate calculation of its harmonic spectrum, by frozen waves, found no imaginary mode at its own wavevectors."]}, "run_times": {"this_property": ["Drawing of randomly displaced supercells: 2 s on 4 vCPUs (AMD EPYC).", "r²SCAN+rVV10 single point, 128 runs: from 7 s (40 atoms, 9 k-points) to 26 s (50 atoms, 24 k-points) on 16 vCPUs (AMD EPYC), summing to 27 min.", "r²SCAN+rVV10 single point, 18 runs (30 atoms, 2×2×2 k-mesh): 14 to 22 s each on 4 vCPUs (AMD EPYC), summing to 5.7 min.", "r²SCAN DFPT permittivity and Born charges with their ground state (10 atoms, 81 k-points, further k-points of its own for the field's response): 30 s on 16 vCPUs (AMD EPYC).", "phono3py and FourPhonon, phonon Boltzmann transport with three-phonon scattering and randomly sampled four-phonon processes, after a fit of force constants to given forces (10 atoms, 1,190 three-phonon q-points): 9.7 min on 16 vCPUs (AMD EPYC).", "Together these used 10 vCPU-hours."]}}